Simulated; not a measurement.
{"material": "amorphous In₇₄W₁₅Sn₁₁ oxide", "family": "amorphous oxide semiconductors", "design": {"base": "In", "second": "Sn", "second_percent": 11, "third": "W", "third_percent": 15, "fourth": null, "fourth_percent": 0}, "nominal_atomic_percent": {"In": 26.62, "O": 64.03, "Sn": 3.96, "W": 5.4}, "method": "One cell of this glass, which learned potentials quenched from the melt and DFT then relaxed. One cell's values scatter about the glass's. Springs kept the hot anions from pairing. So fast a quench leaves more disorder than a real glass has, and the composition may really crystallise or unmix. VASP then calculated the cells in r²SCAN+rVV10 at one k-point, without spin. A cell counts as relaxed if no force is over 0.15 eV/Å. A learned potential proposes how the ions follow a strain or a field, and directions in which it slides are pinned. That can leave one cell's modulus a fifth too high. The moduli are Voigt's averages, an upper bound. Neighbours are counted within 1.32 times the cation's usual distance to its three nearest anions, and their means are over the cations. The mean bond length averages each kind of bond's median. The formation energy is from the elements' crystals and molecules, whose runs had their own cutoff and k-meshes, with no correction. The electrons' responses are plain r²SCAN's. ε∞ is from our DFT code, by perturbation theory on a 3×3×3 mesh, with the cells as VASP had relaxed them. The ions' part of κ is VASP's, with Born charges from a finite field at one k-point. The spectrum is VASP's, of independent electrons on a 3×3×3 mesh, with the empty bands raised by HSE06's shift. Tauc's line is fitted where α is 30,000 to 200,000 per cm, and no gap is given where it ends well below the cells' lowest transitions. The index is at 633 nm, from our DFT code's ε∞, with that spectrum's dispersion.", "check_against_measurements": {"summary": "Against measurements on dense films and bulk glasses of oxides and oxynitrides, this method's mean error, and its root-mean-square error in a change, were: density 1% low and 5% (45 cases); Young's modulus 18% low and 21% (29 cases); index 1% high and 3% (34 cases); dielectric constant κ 3% low and 37% (76 cases); Tauc gap 13% low and 23% (31 cases, and 1 with no value). Over amorphous materials of all sorts, they were 1% high and 2% for 50 bond lengths, and 1% high and 13% for 53 coordination numbers. No formation energy or thermal conductivity was compared. Those cases had ε∞ from VASP's finite field at one k-point, so the index and κ with our DFT code's ε∞ haven't been compared with measurements.", "properties": {"density": {"bar": "met", "least_change_taken_as_resolved": "12%"}, "Young's modulus": {"bar": "missed, with an error in a change of 21% (23% among films), against a bar of 11% and 64% for predicting no change", "least_change_taken_as_resolved": "26%"}, "refractive index": {"bar": "missed, with an error in a change of 4.1% among films, against a bar of 3.5% and 19% for predicting no change", "least_change_taken_as_resolved": "7%"}, "dielectric constant κ": {"bar": "missed, with an error in a change of 37% (45% among films), against a bar of 15% and 90% for predicting no change", "least_change_taken_as_resolved": "57%"}, "mean bond length": {"bar": "missed, with an error in a change of 2.7% among films, against a bar of 2% and 22% for predicting no change", "least_change_taken_as_resolved": "4%"}, "mean coordination number": {"bar": "missed, with an error in a change of 13% (15% among films), against a bar of 10% and 69% for predicting no change", "least_change_taken_as_resolved": "17%"}}}, "atoms_in_the_cell": {"In": 26, "O": 65, "Sn": 4, "W": 6}, "density_g_per_cm3": 7.092, "youngs_modulus_gpa": 105.503, "mean_coordination": 5.778, "mean_bond_length_angstrom": 2.107, "formation_energy_ev_per_atom": -1.902, "static_dielectric_constant": 20.525, "refractive_index": 2.181, "tauc_gap_ev": 3.235, "bulk_modulus_gpa": 106.383, "shear_modulus_gpa": 39.523, "electronic_dielectric_constant": 4.518, "hse06_gap_between_levels_at_gamma_ev": 2.873, "failures": [], "structure_from_the_learned_potential": {"cubic_cell_side_angstrom": 10.972, "positions_angstrom": {"In": [[3.798, 7.334, 2.957], [8.917, 7.238, 4.281], [8.014, 4.094, 6.099], [8.785, 9.201, 7.087], [0.168, 4.805, 6.419], [0.454, 3.326, 9.397], [4.27, 2.46, 3.612], [6.906, 7.83, 1.359], [10.852, 1.407, 4.843], [1.008, 7.769, 5.516], [1.761, 5.968, 0.581], [1.608, 1.049, 1.514], [2.974, 10.356, 4.387], [4.927, 4.761, 0.484], [10.962, 7.466, 9.205], [6.944, 10.223, 9.905], [5.606, 0.844, 6.46], [9.271, 10.246, 2.008], [5.596, 1.451, 0.997], [0.819, 8.624, 1.978], [3.463, 1.197, 9.816], [2.979, 2.716, 6.479], [8.944, 1.6, 7.712], [5.623, 3.417, 8.649], [9.613, 5.728, 0.955], [5.287, 8.418, 7.558]], "O": [[0.422, 5.441, 2.263], [7.763, 3.906, 0.875], [6.592, 4.942, 4.725], [1.899, 9.601, 6.283], [9.256, 0.371, 3.822], [4.555, 9.396, 3.302], [7.047, 8.274, 6.194], [7.153, 2.701, 7.495], [6.631, 8.154, 9.101], [3.746, 1.22, 2.051], [4.64, 4.044, 6.88], [1.269, 5.82, 4.815], [9.443, 1.496, 1.492], [1.541, 3.013, 2.389], [2.675, 10.344, 0.224], [5.457, 3.428, 2.153], [5.002, 8.299, 0.38], [8.854, 2.15, 5.578], [2.021, 8.434, 3.804], [9.734, 1.818, 9.676], [2.973, 5.407, 2.402], [6.851, 5.796, 7.324], [0.226, 10.439, 1.212], [8.794, 5.048, 9.069], [4.054, 6.705, 7.408], [0.851, 5.441, 9.659], [4.791, 2.835, 10.485], [5.099, 10.953, 10.563], [9.934, 8.376, 2.77], [4.816, 7.2, 4.802], [1.33, 0.45, 3.631], [3.778, 1.178, 5.21], [1.783, 2.179, 10.602], [1.959, 4.098, 7.68], [2.626, 7.847, 1.22], [10.208, 3.871, 0.169], [9.358, 5.545, 5.585], [1.278, 1.355, 6.508], [4.364, 1.685, 7.943], [10.02, 8.391, 5.619], [10.289, 3.324, 7.598], [7.041, 10.886, 5.176], [7.326, 8.396, 3.343], [3.1, 3.886, 4.553], [8.131, 3.079, 3.37], [10.932, 7.286, 0.335], [9.012, 7.522, 8.422], [7.673, 10.782, 8.041], [6.885, 0.776, 2.535], [6.145, 2.227, 4.833], [6.092, 5.217, 9.71], [7.823, 9.597, 0.679], [2.291, 7.736, 9.67], [1.935, 0.205, 8.733], [4.049, 9.402, 8.908], [5.706, 6.131, 1.942], [0.99, 6.714, 7.378], [0.408, 3.466, 4.653], [7.967, 6.697, 10.914], [8.444, 5.976, 2.642], [10.924, 9.409, 8.349], [10.145, 0.107, 6.708], [3.346, 5.342, 10.321], [7.347, 1.546, 10.617], [4.75, 9.835, 6.121]], "Sn": [[6.989, 4.633, 2.754], [5.228, 5.692, 6.011], [6.029, 9.107, 4.654], [2.564, 5.9, 8.518]], "W": [[3.52, 8.922, 10.553], [1.527, 4.448, 3.44], [8.84, 2.507, 0.217], [7.595, 6.304, 9.061], [7.681, 1.429, 4.018], [0.941, 10.648, 7.407]]}}, "structure_relaxed_by_dft": {"cubic_cell_side_angstrom": 10.947, "positions_angstrom": {"In": [[3.826, 7.345, 2.935], [8.909, 7.232, 4.259], [7.996, 4.117, 6.136], [8.757, 9.166, 7.08], [0.171, 4.816, 6.386], [0.427, 3.334, 9.375], [4.246, 2.464, 3.628], [6.92, 7.789, 1.344], [10.843, 1.422, 4.831], [1.011, 7.788, 5.486], [1.778, 6.002, 0.556], [1.589, 1.049, 1.529], [3.006, 10.347, 4.383], [4.872, 4.733, 0.518], [10.926, 7.453, 9.172], [6.898, 10.191, 9.881], [5.625, 0.836, 6.493], [9.215, 10.224, 2.02], [5.582, 1.408, 1.039], [0.845, 8.65, 1.964], [3.432, 1.202, 9.827], [2.971, 2.703, 6.498], [8.905, 1.595, 7.698], [5.603, 3.407, 8.671], [9.634, 5.748, 0.959], [5.272, 8.38, 7.509]], "O": [[0.458, 5.437, 2.232], [7.66, 3.858, 0.848], [6.569, 4.907, 4.713], [1.9, 9.595, 6.283], [9.259, 0.382, 3.822], [4.586, 9.4, 3.274], [7.045, 8.233, 6.162], [7.102, 2.672, 7.485], [6.625, 8.118, 9.052], [3.736, 1.181, 2.09], [4.615, 4.021, 6.905], [1.275, 5.835, 4.781], [9.423, 1.517, 1.482], [1.6, 3.007, 2.404], [2.627, 10.325, 0.229], [5.428, 3.413, 2.176], [5.022, 8.261, 0.372], [8.824, 2.163, 5.565], [2.052, 8.439, 3.79], [9.698, 1.816, 9.641], [3.012, 5.404, 2.379], [6.799, 5.753, 7.283], [0.193, 10.447, 1.212], [8.675, 4.927, 9.032], [4.024, 6.681, 7.35], [0.814, 5.448, 9.624], [4.783, 2.797, 10.507], [5.035, 10.861, 10.589], [9.941, 8.351, 2.761], [4.835, 7.179, 4.768], [1.341, 0.443, 3.638], [3.782, 1.194, 5.233], [1.756, 2.198, 10.596], [1.934, 4.095, 7.661], [2.654, 7.857, 1.217], [10.138, 3.875, 0.157], [9.336, 5.548, 5.549], [1.273, 1.358, 6.508], [4.35, 1.665, 7.966], [9.996, 8.391, 5.602], [10.236, 3.344, 7.559], [7.054, 10.857, 5.18], [7.345, 8.408, 3.311], [3.15, 3.951, 4.574], [8.124, 3.08, 3.345], [10.927, 7.319, 0.328], [8.99, 7.426, 8.366], [7.604, 10.753, 8.004], [6.914, 0.73, 2.531], [6.135, 2.21, 4.821], [6.019, 5.236, 9.707], [7.84, 9.537, 0.634], [2.348, 7.706, 9.659], [1.915, 0.194, 8.742], [4.062, 9.389, 8.857], [5.698, 6.116, 1.939], [1.004, 6.722, 7.342], [0.446, 3.473, 4.643], [7.983, 6.656, 10.87], [8.425, 5.961, 2.62], [10.855, 9.381, 8.328], [10.107, 0.121, 6.708], [3.308, 5.257, 10.275], [7.307, 1.47, 10.585], [4.743, 9.817, 6.083]], "Sn": [[6.967, 4.62, 2.747], [5.172, 5.641, 5.962], [6.048, 9.103, 4.631], [2.556, 5.892, 8.488]], "W": [[3.553, 8.938, 10.529], [1.571, 4.472, 3.425], [8.775, 2.501, 0.204], [7.551, 6.26, 9.031], [7.676, 1.441, 4.031], [0.923, 10.631, 7.405]]}}, "run_times": ["r²SCAN response to a field in our DFT code, 4 runs (97 to 101 atoms): 32 to 36 s each on one H100."]}